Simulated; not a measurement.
{"formula": "CaAu4Ga2Sn", "space_group": "R-3m", "property": "plasma frequency and Fermi velocity", "method": {"name": "r²SCAN", "program": "The DFT code and BoltzTraP2 26.3.1", "known_error": "In our tests on 28 metals, its plasma frequencies missed the measured ones by 13% in the median and were mostly too high, most of all in the magnets Fe and FeSn, at 1.7 and 2.6 times the measured."}, "notes": ["BoltzTraP2 interpolated the bands from 1008 irreducible k-points. The sums over the Fermi surface are at 300 K, without spin–orbit coupling. The plasma frequency is Drude's, unscreened. All electrons are taken to have one mean free path λ, which isn't calculated. Correlations that make electrons heavier are left out."], "values": {"plasma_frequency_eV": 5.7, "rms_fermi_velocity_1e5_m_per_s": 9.71, "resistivity_times_mean_free_path_1e-16_ohm_m2": 15.4, "lowest_plasma_frequency_eV": 2.61, "highest_plasma_frequency_eV": 6.73, "resistivity_times_mean_free_path_along_best_axis_1e-16_ohm_m2": 11.3, "resistivity_times_mean_free_path_along_worst_axis_1e-16_ohm_m2": 57.4}, "structure": {"cell": {"a": 4.337, "c": 30.563}, "sites": [["Ca", "3a", 0, 0, 0], ["Au", "6c", 0, 0, 0.1187], ["Au", "6c", 0, 0, 0.3958], ["Ga", "6c", 0, 0, 0.2574], ["Sn", "3b", 0, 0, 0.5]], "relaxed_in": "r²SCAN", "starting_structure": "a calculated one from the Alexandria database"}, "ground_state": {"method": "r²SCAN", "program": "dft", "energy_above_hull_meV_per_atom": 84, "magnetic_order": "none"}, "notes_on_the_results": {"notes": ["The plasma frequency is 6.73 eV in the ab plane and 2.61 along c, with a root mean square of 5.70. On their own k-mesh, these sums have 0.27 states per eV and atom at the Fermi level.", "The resistivity times λ is 11.3 × 10⁻¹⁶ Ω m² in the ab plane and 57.4 along c, with a harmonic mean of 15.4."]}, "run_times": {"this_property": ["r²SCAN single point with band energies (8 atoms, 338 k-points, bands at 66 k-points): 22 s on 4 vCPUs (Intel Xeon).", "r²SCAN single point with band energies, 6 runs (8 atoms, 338 k-points): from 5 s (bands at 144 k-points) to 18 s (bands at 1,008 k-points) on 16 vCPUs (AMD EPYC), summing to 72 s.", "BoltzTraP2, band interpolation and Boltzmann transport, 4 runs (8 atoms, 6 bands): from 8 s (66 irreducible k-points) to 15 s (1,008 irreducible k-points) on 4 vCPUs (AMD EPYC), summing to 45 s.", "Together these used 24 vCPU-minutes."]}}